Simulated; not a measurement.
{"formula": "CuC6N2H4SCl", "space_group": "Ima2", "property": "dielectric response", "method": {"name": "r²SCAN perturbation theory for the field, and r²SCAN+rVV10 finite displacements for the vibrations, at 0 K", "program": "dft", "known_error": "In our tests against measurements, in r²SCAN, electronic permittivities under 5, in transition metals' compounds, were typically 10% off (4 crystals), and static ones under 20 were 4% off (85, mostly measured at room temperature), but no tested crystal was molecular or hydrogen-bonded."}, "notes": ["Harmonic stretches of bonds to H lie several per cent above the real ones.", "In our tests on crystals that have gaps under 1.5 eV and no Pb or Bi, the electronic permittivity was up to 40% off.", "Our six compounds of Cu had electronic permittivities 15 to 38% too high.", "Any group that turns in the real crystal, and would add to the static permittivity, is held here in one orientation.", "The indices and the reflectance, at normal incidence, hold well below the gap and above the vibrations, and the polarisability is by Clausius and Mossotti's relation. A single permittivity is a mean over directions, and the single index and the reflectance follow from the mean electronic permittivity. The principal indices are listed lowest first, and the birefringence is their spread.", "Tensors have x along a and y in the plane of a and b, and a Born tensor is that of the atom at its site's listed position, with a row for each direction of the field. An element's sites are numbered in the structure's order.", "The listed frequencies are harmonic, at Γ and transverse, with each degenerate set given once. Stability away from Γ wasn't calculated.", "The static permittivity is for a cell that keeps its shape, so it leaves out any part from a piezoelectric strain.", "The remaining notes are on the crystal's structure and ground state.", "r²SCAN binds monovalent Cu in halides too weakly against divalent Cu and the metal, by 0.3 to 0.5 eV for each Cu atom in our tests against measurement. So it makes the real CuCl, CuBr and CuI unstable, and halides with less Cu too stable.", "r²SCAN+rVV10 puts Cu's and Ag's filled d levels too high, so such a compound's gap is typically 0.6 to 1.1 eV too narrow, and can close."], "caution": "Some of these results are doubtful; see the notes after them.", "values": {"static_permittivity": 5.95, "electronic_permittivity": 4.53, "ionic_permittivity": 1.42, "refractive_index": 2.13, "principal_refractive_indices": [1.768, 1.999, 2.544], "birefringence": 0.776, "reflectance_below_the_gap": 0.13, "electronic_polarisability_Å3_per_formula_unit": 22.5, "static_permittivity_tensor": [[8.79, 0, 0], [0, 4.54, 0], [0, 0, 4.53]], "electronic_permittivity_tensor": [[6.47, 0, 0], [0, 3.13, 0], [0, 0, 4.0]], "born_charges_e": [{"site": "Cu", "mean": 0.24, "tensor": [[-1.38, -1.04, 0], [0.1, 1.32, 0], [0, 0, 0.77]]}, {"site": "C1", "mean": -0.03, "tensor": [[0.1, -0.05, 0.02], [0.04, -0.2, 0], [0.04, 0.07, 0.02]]}, {"site": "C2", "mean": -0.09, "tensor": [[-0.49, -0.29, 0.38], [-0.14, 0.24, 0.04], [0.47, 0.09, 0]]}, {"site": "C3", "mean": -0.06, "tensor": [[0.09, 0.12, 0.16], [0.13, -0.11, 0.03], [0.54, 0, -0.14]]}, {"site": "N", "mean": 0.03, "tensor": [[0.67, -0.63, -0.98], [0.17, -0.45, 0.1], [-0.07, 0.09, -0.11]]}, {"site": "H1", "mean": 0.12, "tensor": [[0.03, 0, 0.02], [-0.01, 0.2, 0.03], [-0.03, 0.04, 0.13]]}, {"site": "H2", "mean": 0.15, "tensor": [[0.12, -0.02, 0], [0.03, 0.19, -0.03], [0.04, -0.06, 0.15]]}, {"site": "S", "mean": 0.68, "tensor": [[1.25, 0, 0], [0, 0.38, -0.04], [0, 0.08, 0.42]]}, {"site": "Cl", "mean": -1.2, "tensor": [[-0.91, -0.65, 0], [0.3, -1.43, 0], [0, 0, -1.27]]}], "infrared_active_frequencies_cm-1": [32, 46, 62, 78, 81, 91, 94, 102, 107, 108, 130, 175, 184, 193, 211, 215, 218, 245, 313, 406, 420, 446, 496, 505, 506, 528, 558, 614, 666, 678, 747, 764, 779, 835, 838, 849, 862, 873, 875, 924, 954, 992, 998, 1008, 1031, 1142, 1161, 1180, 1250, 1308, 1309, 1349, 1398, 1400, 1458, 1468, 1503, 1565, 1566, 1622, 3170, 3177, 3178, 3193, 3195, 3203], "permittivity_that_each_adds": [0.11, 0.08, 0.25, 0.0, 0.0, 0.0, 0.09, 0.01, 0.2, 0.03, 0.0, 0.12, 0.2, 0.13, 0.0, 0.01, 0.02, 0.06, 0.0, 0.01, 0.0, 0.0, 0.0, 0.0, 0.0, 0.0, 0.0, 0.0, 0.0, 0.0, 0.03, 0.0, 0.01, 0.0, 0.0, 0.0, 0.0, 0.0, 0.0, 0.01, 0.0, 0.0, 0.0, 0.0, 0.0, 0.0, 0.0, 0.0, 0.0, 0.0, 0.0, 0.01, 0.0, 0.0, 0.0, 0.0, 0.0, 0.0, 0.0, 0.0, 0.0, 0.0, 0.0, 0.0, 0.0, 0.0], "other_optical_frequencies_cm-1": [47, 126, 162, 189, 209, 300, 423, 560, 618, 785, 863, 901, 929, 1020, 1164, 1268, 1355, 1504, 1626, 3171, 3202], "highest_polar_longitudinal_frequency_cm-1": 3203}, "structure": {"cell": {"a": 12.108, "b": 3.728, "c": 15.456}, "sites": [["Cu", "4a", 0, 0, 0], ["C", "8c", 0.1323, 0.2376, 0.3085], ["C", "8c", 0.191, 0.1227, 0.8794], ["C", "8c", 0.1914, 0.0973, 0.2408], ["N", "8c", 0.1474, 0.5238, 0.4518], ["H", "8c", 0.043, 0.2559, 0.8082], ["H", "8c", 0.1472, -0.0135, 0.186], ["S", "4b", 0.25, 0.6522, 0.5137], ["Cl", "4a", 0, 0, 0.5948]], "relaxed_in": "r²SCAN+rVV10", "starting_structure": "a measured one from the Crystallography Open Database"}, "ground_state": {"method": "r²SCAN+rVV10", "program": "dft", "energy_above_hull_meV_per_atom": 294, "magnetic_order": "none"}, "notes_on_the_results": {"notes": ["Light that passes straight through the layers has indices of 1.768 and 2.544, which differ by 0.776. The least direct gap is only 0.84 eV in r²SCAN+rVV10, whose gaps are usually too narrow, so the electronic permittivity and the figures that grow with it may be too large. In our tests r²SCAN's ε∞ was 7% above measurement in GaAs, but 29% in Cu₂O, whose band edge has d states.", "For a field straight across the layers the static permittivity is 4.53. Of the 1.42 that the ions add to the mean permittivity, 0.25 comes from the vibration at 62 cm⁻¹ (kinetic energy 36% C, 23% Cl, 13% S and 11% N), 0.20 from that at 184 cm⁻¹ (77% Cl and 16% Cu) and 0.20 from that at 107 cm⁻¹ (51% C, 21% Cl and 11% Cu). The lowest vibration that adds 0.1 or more is at 32 cm⁻¹ (54% Cu, 18% Cl and 17% C), and adds 0.11. The polar vibrations' mean frequency, weighted by what each adds and taken over inverse squares, is 73 cm⁻¹.", "The lowest optical vibration's kinetic energy is 54% Cu, 18% Cl and 17% C, and the highest one's 92% H.", "The lowest vibration at Γ, at 32 cm⁻¹, is too near zero to tell whether the crystal would distort.", "The remaining notes are on the crystal's structure and ground state.", "Its volume ends 6% smaller than in the measured structure from which it began. The calculation leaves out thermal and zero-point expansion."]}, "run_times": {"this_property": ["r²SCAN+rVV10 finite-difference Γ-point phonons with their ground state, 2 runs (30 atoms): 6.2 min (81 k-points) and 21 min (324 k-points) on 16 vCPUs (AMD EPYC).", "r²SCAN DFPT permittivity and Born charges with their ground state (30 atoms, 81 k-points, further k-points of its own for the field's response): 29 s on 16 vCPUs (AMD EPYC).", "Together these used 7.5 vCPU-hours."]}}